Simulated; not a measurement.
{"formula": "Ca2Rh2Zn", "space_group": "Immm", "property": "relaxed structure and formation energy", "method": {"name": "r²SCAN", "program": "dft", "known_error": "On alloys and other crystals with few anions or none in our tests, it missed measured formation enthalpies by 0.05 eV per atom and volumes by 1.5% on average. Its competing phases and elements may have used one too. Put on one zero, their energies agreed within 0.13 meV per atom in nine of ten, but about one magnetic run in fifty ended in another state."}, "notes": ["A learned potential took the relaxation's first steps, and DFT finished it. No distortion of lower symmetry was looked for, except any that an order of spins or orbitals brings, so the crystal may be unstable against one.", "The hull is built from a list of measured and predicted phases of these elements, in the same method. Most of those were relaxed by a learned potential and then loosely by DFT, which in a few left the potential's cell as it was.", "In our tests the cohesive energies of 22 transition metals missed by 0.4 eV per atom on average, and a compound carries its elements' errors in proportion.", "The states at the Fermi level are averaged over about 0.1 eV.", "The formation energy is relative to fcc Ca, fcc Rh and hcp Zn.", "Our list of phases has no other structure of this formula, so none was compared."], "structure": {"cell": {"a": 4.08, "b": 5.67, "c": 8.664}, "sites": [["Ca", "4i", 0, 0, 0.2968], ["Rh", "4g", 0, 0.2649, 0], ["Zn", "2b", 0, 0.5, 0.5]], "relaxed_in": "r²SCAN", "before_relaxation": {"source": "a calculated one from the Open Quantum Materials Database", "space_group": "Immm", "cell": {"a": 4.088, "b": 5.772, "c": 8.695}, "sites": [["Ca", "4i", 0, 0, 0.2961], ["Rh", "4g", 0, 0.2657, 0], ["Zn", "2b", 0, 0.5, 0.5]]}}, "values": {"formation_energy_eV_per_atom": -0.49, "energy_above_hull_meV_per_atom": 0, "cohesive_energy_eV_per_atom": 3.79, "band_gap_eV": 0.0, "states_at_fermi_level_per_eV_per_atom": 0.43, "unenhanced_sommerfeld_coefficient_mJ_per_K2_per_mol_of_atoms": 1.02, "density_g_per_cm3": 5.82, "volume_Å3_per_atom": 20.05, "magnetic_order": "none", "dimensions_of_bonding": 3, "is_polar": false, "nearest_neighbours_Å": {"Rh–Zn": 2.53, "Ca–Rh": 2.98}, "neighbours": {"Ca": "6 Rh (2 at 2.98 and 4 at 3.01 Å), 4 Zn (2 at 3.28 and 2 at 3.34 Å) and 5 Ca (1 at 3.52 and 4 at 3.59 Å)", "Rh": "2 Zn at 2.53 Å, 2 Rh at 2.67 and 3.00 Å and 6 Ca (2 at 2.98 and 4 at 3.01 Å)", "Zn": "4 Rh at 2.53 Å and 8 Ca (4 at 3.28 and 4 at 3.34 Å) [distorted icosahedron]"}, "lowest_mixture_of_other_formulas": [{"formula": "Ca3Rh3Zn", "space_group": "Cmcm", "share_of_atoms": 0.7, "formation_energy_eV_per_atom": -0.464, "structure_is_from": "Alexandria"}, {"formula": "CaRhZn", "space_group": "Imma", "share_of_atoms": 0.3, "formation_energy_eV_per_atom": -0.511, "structure_is_from": "Alexandria"}], "energy_above_that_mixture_meV_per_atom": -13}, "notes_on_the_results": {"notes": ["The relaxed crystal is itself among the listed phases, one from OQMD.", "No lower state came from starting with parallel or opposed spins. The first, coarse run had moments, which died in the relaxation."]}, "run_times": {"relaxation_and_ground_state": ["The learned potential PET-MAD, first guess at the structure, which DFT may not use (5 atoms): 15 s on 4 vCPUs (AMD EPYC).", "r²SCAN single point, 9 runs: from 7 s (5 atoms, 360 k-points, light settings) to 18 s (5 atoms, 288 k-points, spin-polarised, light settings) on 4 vCPUs (AMD EPYC), summing to 1.7 min.", "r²SCAN single point, 3 runs (10 atoms, spin-polarised, light settings): from 6 s (180 k-points) to 11 s (144 k-points) on 16 vCPUs (AMD EPYC), summing to 28 s.", "r²SCAN relaxation, 2 runs (5 atoms, 576 k-points, spin-polarised, 5 steps): 17 to 32 s each on 16 vCPUs (AMD EPYC).", "r²SCAN single point with band energies (5 atoms, 576 k-points, bands at 331 k-points): 25 s on 4 vCPUs (AMD EPYC).", "Together these used 30 vCPU-minutes."]}}